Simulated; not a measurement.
{"formula": "C16H20Mo6N6O22Zn", "space_group": "P-1", "property": "refractive index and optical absorption", "method": {"name": "r²SCAN+rVV10 by independent particles, moved to HSE06's gap, without excitons, local fields, phonons or spin–orbit coupling", "program": "dft", "known_error": "In our tests on 54 crystals with direct gaps over 1.2 eV, it missed the refractive index measured below the gap by 3% on average, while Abbe numbers were about a quarter too high, and absorption near the edge was often only half the measured."}, "notes": ["Local fields would lower the index and the absorption most for light polarised perpendicular to its layers. In our tests on four layered semiconductors, that index less the one within the layers was 0.2 to 0.6 too high, so a large birefringence may be half the real one, and a small one many times too small or of the wrong sign.", "The onsets share the error of HSE06's gap. In our tests on 25 oxides of early transition metals to which it gave 2 to 4 eV, HSE06 missed the measured gap, mostly an edge of absorption, by 0.4 eV on average, and was usually too wide.", "Coordinates of k are in the reciprocal axes of the conventional cell.", "The remaining notes are on the crystal's structure and ground state.", "The gap in r²SCAN+rVV10 is typically 20 to 30% too narrow, by our tests."], "structure": {"cell": {"a": 7.606, "b": 9.981, "c": 10.202, "alpha": 106.76, "beta": 92.32, "gamma": 99.19}, "sites": [["Zn", "1a", 0, 0, 0], ["Mo", "2i", 0.0065, 0.9044, 0.6189], ["Mo", "2i", 0.3044, 0.1958, 0.6414], ["Mo", "2i", 0.4913, 0.0727, 0.3574], ["C", "2i", 0.1618, 0.7152, 0.8838], ["C", "2i", 0.1693, 0.6079, 0.3], ["C", "2i", 0.1862, 0.6398, 0.0665], ["C", "2i", 0.2155, 0.5393, 0.3918], ["C", "2i", 0.2212, 0.6096, 0.929], ["C", "2i", 0.2253, 0.5693, 0.1672], ["C", "2i", 0.3248, 0.4596, 0.1319], ["C", "2i", 0.3704, 0.3968, 0.2286], ["O", "2i", -0.0015, 0.7278, 0.5933], ["O", "2i", 0.0133, 0.0267, 0.2057], ["O", "2i", 0.0475, 0.1272, 0.5944], ["O", "2i", 0.2535, 0.96, 0.6197], ["O", "2i", 0.2586, 0.088, 0.4102], ["O", "2i", 0.2648, 0.1055, 0.0171], ["O", "2i", 0.3153, 0.2382, 0.8181], ["O", "2i", 0.3346, 0.3556, 0.6055], ["O", "2i", 0.4253, 0.7531, 0.6263], ["O", "2i", 0.4498, 0.993, 0.1836], ["O", "2i", 0.4814, 0.8736, 0.4046], ["N", "2i", 0.094, 0.8043, 0.9853], ["N", "2i", 0.1082, 0.7565, 0.0943], ["N", "2i", 0.316, 0.4381, 0.355], ["H", "2i", 0.0713, 0.8143, 0.185], ["H", "2i", 0.091, 0.691, 0.3338], ["H", "2i", 0.1637, 0.7301, 0.7833], ["H", "2i", 0.1761, 0.5636, 0.4952], ["H", "2i", 0.2779, 0.5215, 0.8692], ["H", "2i", 0.3048, 0.1364, 0.9389], ["H", "2i", 0.3489, 0.3906, 0.4273], ["H", "2i", 0.3519, 0.0561, 0.0466], ["H", "2i", 0.3663, 0.4218, 0.0295], ["H", "2i", 0.4501, 0.3143, 0.2097]], "relaxed_in": "r²SCAN+rVV10", "starting_structure": "a measured one from the Crystallography Open Database"}, "values": {"refractive_index_at_long_wavelengths": 2.03, "electronic_permittivity": 4.11, "refractive_index_at_589_nm": 2.11, "refractive_index_at_589_nm_by_polarisation": {"at 35° from a": 1.93, "at 50° from b": 2.14, "at 26° from c": 2.24}, "birefringence_at_long_wavelengths": 0.264, "birefringence_at_589_nm": 0.308, "abbe_number": 17, "onset_of_direct_absorption_at_1_per_μm_eV": 3.8, "onset_above_band_gap_eV": 0.2, "onset_of_direct_absorption_at_10_per_μm_eV": 4.12, "direct_absorption_at_589_nm_per_μm": 0, "efficiency_of_an_ideal_solar_cell_0.5_μm_thick_by_direct_absorption_percent": 0.3}, "ground_state": {"method": "r²SCAN+rVV10", "program": "dft", "energy_above_hull_meV_per_atom": 155, "magnetic_order": "none"}, "notes_on_the_results": {"notes": ["Every transition is moved up by 0.73 eV, which makes the least direct gap 3.60 eV, as in HSE06. That is also its band gap.", "The transition across r²SCAN+rVV10's least direct gap, at the zone-boundary point k = (0.5, 0, −0.5), is forbidden or nearly so: its Kane energy 2|p|²/m is under 0.01 eV. The first transition at that point whose mean Kane energy is 1 eV or more lies 0.64 eV higher.", "Some polarisation reaches 1 per μm at 3.75 eV, and at 4.15 eV all of them do, a spread of 0.40 eV. The first polarisation lies at 33° from b and the last at 51° from b, 82° apart. In between, the strongest absorption falls back to 2.0 per μm, at 3.86 eV.", "Up to 11 eV, the mean ε₂, smoothed by 0.1 eV, has peaks of 5.2 at 4.3 eV, 5.6 at 6.0 eV and 3.8 at 9.3 eV."]}, "run_times": {"this_property": ["HSE06 single point with band energies (71 atoms, 12 k-points, bands at 6 k-points): 49 s on 32 vCPUs (AMD EPYC).", "r²SCAN+rVV10 single point with independent-particle optics (71 atoms, 36 k-points, 375 bands, k·p interpolation between the k-points): 2.1 min on 16 vCPUs (AMD EPYC).", "r²SCAN+rVV10 single point with independent-particle optics (71 atoms, 36 k-points, 1 k-point for the optics, 130 empty bands): 67 s on 16 vCPUs (AMD EPYC).", "Together these used 78 vCPU-minutes."]}}